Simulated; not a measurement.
{"formula": "CaMgSe2", "space_group": "R-3m", "property": "point defect", "of": {"defect": "Mg vacancy"}, "method": {"name": "r²SCAN supercell at one k-point, searched from several starting structures in PBEsol, corrected for its size, and set against HSE06's band edges", "program": "VASP 6.6.1, with our DFT code for the band edges and the permittivity, and pydefect 0.10.1 for the correction", "known_error": "This sort of defect wasn't checked systematically, but donors' levels deeper than 0.1 eV were 0.4 eV from measured ones on average, and anion vacancies' 0.6 eV, and localised holes were up to 0.8 eV too deep; formation energies were 0.5 eV off for Schottky and Frenkel pairs, nearly all in halides, and a like calculation of neutral oxygen vacancies was 0.8 eV off."}, "notes": ["Charges from +4 to −2 were calculated, in a supercell of 48 atoms whose images lie 10.7 Å apart. There, at one mean-value k-point, away from Γ, VASP relaxed 32 defect structures with PBEsol, and then, with r²SCAN, the best at each charge that the defect held. A relaxation stops, often at its first step in the second functional, once it is predicted to gain under 4 meV more in the first or 8 meV in the second, and that gain is counted. One that runs out of steps may have up to 50 meV left. The size correction (after Kumagai and Oba) uses a static permittivity of 13.6 to 13.7 by axis.", "At a charge of 0 or above, the vacancy's holes can bond the anions around it in many ways. So further starting structures brought those anions together, or moved one towards the empty site. The most promising new structures, if any, were also relaxed in r²SCAN, and count where it finds them clearly lower. A still lower one isn't ruled out.", "The remaining notes are on the crystal's structure and ground state.", "The gap in r²SCAN is typically 20 to 30% too narrow, by our tests."], "caution": "Some of these results are doubtful; see the notes after them.", "structure": {"cell": {"a": 4.034, "c": 19.771}, "sites": [["Ca", "3a", 0, 0, 0], ["Mg", "3b", 0, 0, 0.5], ["Se", "6c", 0, 0, 0.2433]], "relaxed_in": "r²SCAN", "starting_structure": "a calculated one from the Alexandria database"}, "values": {"host_band_gap_eV": 3.37, "stable_charges": null, "transition_levels": [{"charges": "0/-1", "above_valence_band_eV": null, "below_conduction_band_eV": null}, {"charges": "-1/-2", "above_valence_band_eV": 0.57, "below_conduction_band_eV": 2.79}], "formation_energy_with_fermi_level_at_valence_band_top_eV": {"+2": 1.72, "0": null, "-1": 2.8, "-2": 3.37}, "formation_energy_with_fermi_level_in_mid_gap_eV": 0.01, "growth_for_these_energies": {"favours_the_defect": "most", "chemical_potentials_from_elements_at_0_K_eV": {"Mg": -2.91}, "in_equilibrium_with": ["the phases into which the crystal would decompose, in its place", "solid MgSe from the Materials Project", "solid MgSe₂ from the Materials Project"]}, "opposite_growth": {"chemical_potentials_from_elements_at_0_K_eV": {"Mg": 0.0}, "in_equilibrium_with": ["the phases into which the crystal would decompose, in its place", "elemental Mg"], "adds_to_formation_energy_eV": 2.91}, "unpaired_electrons": {"-1": 1, "-2": 0}}, "ground_state": {"method": "r²SCAN", "program": "our DFT code", "energy_above_hull_meV_per_atom": 27, "magnetic_order": "none"}, "notes_on_the_results": {"notes": ["Aligned by the mean electrostatic potential, HSE06's valence-band top lies 0.31 eV below r²SCAN's, and its conduction-band bottom 0.15 eV above r²SCAN's, whose gap is 2.90 eV with the supercell's settings. Unless it is said below, a deep level stays put while those edges move, so its depth changes by that edge's shift.", "The level (0/−1) isn't given: a further hole may well be held like the one before it, but this method can't show how deeply. At the level (−1/−2) the hole is localised on a single Se (one with 3 Ca and 2 Mg neighbours), though it is at the point of spreading. Its energy is taken from the orbital that it empties, in the distorted cell with that orbital filled, since r²SCAN would spread it out, and moves with the valence-band top from r²SCAN to HSE06.", "At a charge of −2, its 6 nearest Se (at first 2.78 Å away) move about 0.1 Å outwards. At a charge of +2, one Se atom nearby moves 2.3 Å, into the empty site, and then has 4 Se at 2.63 to 2.81 Å. At a charge of −1 the defect has the localised hole. 50% of its orbital is on one Se, with 13% on another Se nearby. The first Se's 2 bonds to Mg, of 2.72 Å, lengthen by 0.10 Å, and its 3 bonds to Ca, of 2.85 to 2.89 Å, lengthen by between 0.11 and 0.19 Å.", "These energies put the crystal 27 meV per atom above its competing phases of other formulas, which is within the functional's error, so it is taken as level with them, which narrows the chemical potentials' range or fixes them.", "The following capture's numbers are only for information, and aren't settled, since the energy of one of its two charges isn't. At a charge of +2 the defect can capture an electron from the conduction-band bottom, which frees 2.51 eV. The atoms then move, by 7.1 amu^½ Å in mass-weighted distance, and give 1.14 eV to phonons, so the emission peaks at 1.37 eV. Of that relaxation, 0.19 eV is the correction for the cell's size, mostly for the ions' polarisation beyond it. The motion and its forces are only those within the cell. By the forces that set off that motion, the phonons' mean energy is 15 meV, and so the Huang–Rhys factor is 77. That makes the band 0.31 eV wide at half its height in the cold, and 0.58 eV at 300 K. The two states' parabolas cross 0.41 eV up, which is the classical barrier to capture without light. Any error in HSE06's gap passes into these energies. This capture is at the level (+2/+1), 0.85 eV above the valence-band top and 2.51 eV below the conduction-band bottom. That isn't among the levels above, since the state at a charge of +1 misses being stable by 0.49 eV where it comes nearest. In that state, with one unpaired electron and 77% of the atoms' spin on two Se, one Se atom nearby moves 2.0 Å towards the site, and then has 1 Se at 2.39 Å.", "These further numbers aren't settled. By r²SCAN's own states, at +4, +3, +2, +1, 0 and −2, without the trapped one, (+2/−2) lies 0.41 eV above the valence-band top.", "With the Fermi level at the valence-band top, Ca on Mg's site and a distant vacancy of Ca together cost 0.6 eV less, so there this vacancy may turn into such a pair. Whether a charge more positive than 0 is stable isn't known, since that turns on an energy that this method can't give.", "These numbers aren't settled, and are only for information. The charges that came out stable are +2, −1 and −2. With the Fermi level at the valence-band top, the formation energy came out at 2.57 eV at a charge of +1 and 2.76 eV or less at 0. A bound isn't a run's energy, but that of the next charge with a weakly bound carrier added. Counted from the valence-band top, the runs put the level (+2/−1) at 0.36 eV.", "With the Fermi level less than 1.68 eV below the conduction-band bottom its energy is below zero, so it would form until it had pushed the Fermi level back.", "At a charge of +2 it has in effect become Se on Mg's site beside a vacancy of Se. No barrier to that change was calculated, so a plain vacancy may persist, with other levels. Only the nearest neighbours are listed, so longer bonds may be left out. HSE06 often makes so wide a gap too narrow, by a few tenths of an eV or, in the widest, by over 2 eV, so levels may lie further from one edge or both than is given, and one just inside the true gap may be missed. The edges' error also passes into the formation energies of charged states, and of those with a shallow or localised carrier."]}, "run_times": {"this_property": ["Our DFT code, r²SCAN single point (4 atoms, 108 k-points): 3 s on 4 vCPUs (Intel Xeon).", "Our DFT code, HSE06 single point (4 atoms, 108 k-points): 6 s on 16 vCPUs (Intel Xeon).", "Our DFT code, r²SCAN single point with band energies (4 atoms, 196 k-points, bands at 4 k-points): 4 s on 4 vCPUs (Intel Xeon).", "Our DFT code, r²SCAN DFPT Γ-point phonons, permittivity and Born charges with their ground state (4 atoms, 108 k-points, further k-points of its own for the field's response): 26 s on 4 vCPUs (AMD EPYC).", "pydefect, finite-size charge corrections, 40 runs: 2 to 4 s each on 4 vCPUs (AMD EPYC), summing to 1.8 min.", "Its runs, timed or not, include those on the perfect crystal, and any on an element, but not those behind its hull of competing phases."]}}